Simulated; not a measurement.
{"title": "Selective deposition: a molecule's loss from a full layer of SiMe₃(NMe₂) [(dimethylamino)trimethylsilane] on wurtzite CoO(0001) with 5.7 bridging OH per nm² (a model of cobalt's native oxide), by H₂O [water]", "notation": "A star marks what is bound to the surface. Where an atom or a bond is called the face's, it may be the layer's.", "scope": "Only a few sorts of loss were searched, and “the by-product” is whatever leaves the layer. No other isomer of what leaves was searched.", "series": [{"series": "Selective deposition: a molecule's loss from a layer of SiMe₃(NMe₂) [(dimethylamino)trimethylsilane] on each surface, by H₂O [water]", "what_changes": "the surface"}, {"series": "Selective deposition: a molecule's loss from a layer of each inhibitor on wurtzite CoO(0001) with 5.7 bridging OH per nm² (a model of cobalt's native oxide), by H₂O [water]", "what_changes": "the inhibitor"}, {"series": "Selective deposition: a molecule's loss from a layer of SiMe₃(NMe₂) [(dimethylamino)trimethylsilane] on wurtzite CoO(0001) with 5.7 bridging OH per nm² (a model of cobalt's native oxide), by each co-reactant", "what_changes": "the co-reactant"}], "method": {"slab": "The slab was cut from the bulk crystal, with 3 bilayers, an OH across each pair of top Co, and H on half of its back's O, so that every Co is Co(II) with four bonds. The whole slab was relaxed, and its lowest bilayer then held. An anneal with a learned potential moved half of the OH to other pairs, which r²SCAN+rVV10 found lower. Its moments are opposed, in the lowest collinear order that a search found, and its lattice is kept hexagonal. It carries a layer of SiC₃H₉ from SiMe₃(NMe₂), held by Si–O bonds, in place of some of the face's H (SiMe₃(NMe₂) + H* → SiC₃H₉* + C₂H₇N), with 4 in the cell, or 2.8 per nm². Learned potentials proposed that packing, and it's full by our own criterion. For each sort of loss up to three molecules were tried, from the half that the potential finds better held (or the nearest pairs, for a disulfide), and the easiest is given. A weaker one may go sooner, and the last ones later. For this record DFT relaxed all but the 40 held atoms of the slab's 168 (Co₄₈Si₄C₁₂H₄₈O₅₆), in a periodic cell of 12.74 by 12.74 Å at 120° (1.40 nm²) that is 27.5 Å high.", "dft": "Plane-wave PAW DFT in our DFT code, with a cutoff of 540 eV (around which the plane waves fade out), the Γ point alone, Gaussian smearing of 0.01 eV and a dipole correction. Each gas is one molecule in a box, at the same cutoff. Structures were converged on r²SCAN+rVV10's own forces, to 0.03 eV/Å unless a doubt says otherwise, by our optimiser, in which a learned potential only chooses the next point. Each energy is then a single point with a search for lower electronic states, magnetic ones included. That search keeps the slab's magnetic order. The values in HSE06-D3(BJ), optB88-vdW and rev-vdW-DF2 are such single points on r²SCAN+rVV10's structures, and not those methods' own minima or saddles. ωB97M-V was run only where r²SCAN+rVV10 gives the slab a gap of over 1.2 eV in all the states concerned.", "search_for_poses": "The bound state is the lowest unreacted one that the searches for reactions met, so only places near the reacting sites were tried.", "search_for_reactions": "The sorts of reaction were chosen by rule, from the molecule's groups and the face's sites. Each was searched with the potential PET-MAD (PET-MAD-S 1.6, learned from r²SCAN without spin), with D3(BJ) added, from many docked starts at a few sites of each kind, by climbing from half-made bonds and by driving them. DFT followed the likeliest paths of the likeliest sorts, going by their tops and by how firmly their products are held. A product is its own path's unless its outcome says otherwise, and a lower one may lie at another site. A saddle has a negative curvature in DFT, and was followed down on both sides. No barrier was searched for between the gas, the bound state and a path's own start. A lower path, or another reaction altogether, may exist.", "warnings": "The optimiser's points go through the program's interface for dynamics, which can warn of a trajectory's energy whenever the search jumps to an unrelated structure. A real change of electronic state at a given structure shows against its single point, and is then listed as a doubt.", "states": "All of these are r²SCAN+rVV10's, unless a key names another method. An atom's number is its place in the cell, and a bonded neighbour is any atom within about 1.3 times the sum of the covalent radii, which at a saddle can be a mere contact. Energies count from the surface before the step, with any arriving gas far away. An imaginary wavenumber is from DFT's curvature along a direction that the optimiser's model gave, so its size is a lower limit. Atoms' moments are Hirshfeld's. A slab's gap and edges are those of the whole thin slab at its k-points, surface states and underside included, so they aren't the material's own. Where a molecule has no bound empty level, its LUMO is a state of its box. The dipole is the whole cell's, and is positive where its positive end is on top. Lists of vibrations hold the other atoms still, and so can give a smaller imaginary one. Positions are those of the molecule and the atoms that hold it, with the vacuum along +z."}, "known_errors": ["This method's transition states missed our check against measurements: r²SCAN+rVV10 put 18 of 19, mostly of small molecules on silicon and metals, lower against the gas than experiments do, and was off by 0.38 eV on average (76% of their mean size, or 3.7 decades in a rate at 250 °C), and rev-vdW-DF2 by 0.30 eV (59%). A second check judged r²SCAN+rVV10's mean errors by pass marks that we fixed beforehand. Its measurements are mostly of small molecules, and its desorptions mostly of weakly bound ones, near 200 K. The 55 free-energy barriers to desorption from metals were 22% off, mostly too high, which passes, but is no better than guessing one value for all (rev-vdW-DF2 was 30% off, mostly too low, and misses). Without Au and Ag r²SCAN+rVV10's error is 32%, which would miss. The 31 on bare oxides and graphite were 18% off, which passes (rev-vdW-DF2 was 29% off, and misses). The 20 prefactors of desorption were 1.5 decades off, mostly too high, which only just passes, but is no better than guessing one value for all. The 16 free-energy barriers to a first reaction on metals were 26% off, mostly too low, which misses (rev-vdW-DF2 was 26% off, mostly too low, and misses). The 14 free-energy barriers to a layer's decomposition on metals were 51% off, mostly too high, which misses, and is no better than guessing one value for all (rev-vdW-DF2 was 50% off, and misses). The worst was four times too high, in a perfect layer that left its fragments no free site, and 3 more layers gave no value. The 10 chances that a precursor reacts at a collision were 4.2 decades off, too high in 8, which misses, and is no better than guessing one value for all (rev-vdW-DF2 was 4.0 decades off, too high in 8, and misses). About half of those references are our estimates from the dose that saturates a face, whereas the calculation is for its best site. The 12 chances that H₂ or CH₄ reacts at a collision with a metal were 1.6 decades off, too high in 12, which passes (rev-vdW-DF2 was 1.0 decades off, too high in 10, and passes). The 43 full layers' densities were 27% off, which misses. On metals the outcome was right for 42 of 43 molecules that react on heating, and 18 of 27 that leave whole, which misses. Another 5 of its slowest cases hadn't ended. No rate was checked for a precursor of Mo, Ru or Hf, on a native oxide, or for any precursor on a layer.", "Four cases with cobalt's spin, three of them on its oxide, were repeated in VASP as r²SCAN+rVV10 single points. Of their 14 energies, 12 agree within 0.03 eV (by 1% of their mean size, on average). The other two are 0.4 and 1.1 eV higher in VASP (32% and 24%), which kept another spin in the first, and probably another electronic state in the second. Two repeats on the metal didn't finish.", "Outside the rates, energies are electronic ones, extrapolated to no smearing, with no zero-point, thermal or entropy terms and no spin–orbit coupling. They hold for this slab and coverage, and the slab's size wasn't varied for this case.", "The layer is one small, perfect patch, and its neighbours' rearranging adds noise to every energy. A molecule beside a gap, a step or an earlier loss may go much sooner. One that has made further bonds to the face or to its neighbours, which this layer leaves out, may go much later.", "These are calculated steps on ideal slabs, and no forecast of whether or where a film grows, even where the methods agree. A rule that we built on such steps called 22 of 50 published cases of selective deposition rightly (44%), where always saying “no selectivity” gets 25.", "On the cobalt oxide, rev-vdW-DF2 and optB88-vdW nearly close the slab's gap (to 0.1 and 0.2 eV, against 0.9 in r²SCAN+rVV10 and 2.6 in HSE06-D3(BJ)), so their values there deserve less trust. For two layers' loss by heat they put the products 0.4 to 1.1 eV (18 to 36%) below r²SCAN+rVV10's, where HSE06-D3(BJ) put them 0.3 eV above."], "doubts": ["A real native oxide is disordered, has the metal beneath it, and is closer to Co(OH)₂ and rock-salt CoO, whose Co has six bonds. Wurtzite stands in for those because a rock-salt slab had several orbital states within about 0.1 eV, between which repeated runs differed. No Hubbard U is applied to Co.", "Some of these results are doubtful; see the notes after them."], "binding": {"value": {"quantity": "adsorption energy, which is negative where it binds. With its sign turned it's the barrier to desorption, if none lies in the way of adsorption"}, "held_by": "1 bond between its O and the face's Co and 2 hydrogen bonds between its H and the face's O", "shortest_distances_Å": {"its O to the face's Co": 2.02, "its H to the face's O": 1.61}, "its_most_stretched_bond": "O–H, by 5%", "states": {"the surface alone": {"bonded_neighbours_Å": {"Co96": "O77 2.00, O76 2.01, O80 2.04, O114 2.15, O116 2.18", "O116": "Si130 1.64, Co92 2.09, Co96 2.18"}, "bader_charges_e": {"Co96": 1.33, "O116": -1.53}, "moments_muB": {"cell": 0.0, "Co96": -2.61, "Co95": 2.61, "Co94": -2.61, "Co88": 2.61}, "gap_eV": {"r²SCAN+rVV10": 1.01, "HSE06-D3(BJ)": 2.64}, "band_edges_from_the_vacuum_eV": {"r²SCAN+rVV10": {"highest_filled": -3.51, "lowest_empty": -2.5}, "HSE06-D3(BJ)": {"highest_filled": -4.4, "lowest_empty": -1.76}}, "dipole_e_Å": -0.12}, "the free molecule": {"bonded_neighbours_Å": {"O169": "H170 0.96, H171 0.96", "H170": "O169 0.96"}, "bader_charges_e": {"O169": -1.13, "H170": 0.57}, "homo_lumo_gap_eV": {"r²SCAN+rVV10": 7.22, "HSE06-D3(BJ)": 7.97}}, "the bound molecule": {"bonded_neighbours_Å": {"Co96": "O77 1.95, O80 1.95, O76 1.96, O169 2.02", "O116": "Si130 1.63, Co92 1.96", "O169": "H171 1.00, H170 1.01, Co96 2.02", "H170": "O169 1.01"}, "bader_charges_e": {"Co96": 1.28, "O116": -1.54, "O169": -1.26, "H170": 0.63, "sum over the atoms from the gas": 0.0}, "moments_muB": {"cell": 0.0, "Co86": 2.62, "Co85": -2.62, "Co94": -2.61, "Co88": 2.61}, "gap_eV": {"r²SCAN+rVV10": 1.02, "HSE06-D3(BJ)": 2.68}, "dipole_e_Å": -0.35}}, "vibrations": {"method": "r²SCAN+rVV10, harmonic, with imaginary wavenumbers written as negative", "moving_atoms": "H3O3", "zero_point_energy_less_the_reactants_eV": 0.12, "wavenumbers_per_cm": [3809, 3118, 2958, 1673, 1069, 1015, 775, 699, 683, 591, 410, 378, 361, 325, 289, 271, 194, 149]}, "positions_Å": "O76 3.24 9.16 12.17; O77 4.69 12.10 12.33; O80 6.43 9.12 12.29; Co92 1.68 10.06 12.95; Co96 4.83 10.18 12.66; O116 2.34 10.63 14.70; Si130 1.91 10.19 16.21; O169 4.92 10.32 14.68; H170 3.95 10.58 14.80; H171 4.88 9.33 14.81"}, "reactions": [{"sort": "the group's replacement by the co-reactant", "equation": "C₃H₉OSi* + H₂O → C₃H₁₀OSi + OH*", "reacting_bonds": {"where_the_path's_search_began": "at a Co atom bonded to five O, for the second molecule that was tried", "bonds_to_form": ["H170–O113", "O169–Co94"], "bonds_to_break": ["O169–H170"], "bonds_free_to_break_or_stay": ["O113–Co90", "O113–Co94", "O113–Co95"]}, "outcome": "Two saddles were found on the path. The product has a lower form, which a learned potential found and DFT relaxed, and the way to it wasn't calculated. DFT relaxed another start at this site to a minimum with the by-product still adsorbed, and that gives the products on the surface. This path wasn't joined to it.", "doubts": ["Some of these results are doubtful; see the notes after them."], "values": [{"quantity": "barrier, from the bound molecule to the highest saddle"}, {"quantity": "energy of the highest saddle, from the reactants apart", "eV": {"r²SCAN+rVV10": 0.16, "HSE06-D3(BJ)": 0.28, "optB88-vdW": 0.26, "rev-vdW-DF2": 0.29}, "agreement": "The slab's 4 methods with dispersion agree on the sign, and span 0.13 eV, or 81% of r²SCAN+rVV10's value."}, {"quantity": "reaction energy with all the products on the surface, from the reactants apart", "eV": {"r²SCAN+rVV10": -0.53, "HSE06-D3(BJ)": -0.43, "optB88-vdW": -0.54, "rev-vdW-DF2": -0.51}, "agreement": "The slab's 4 methods with dispersion agree on the sign, and span 0.11 eV, or 21% of r²SCAN+rVV10's value."}, {"quantity": "reaction energy with the by-product in the gas, from the reactants apart", "eV": {"r²SCAN+rVV10": 0.86, "HSE06-D3(BJ)": 0.99, "optB88-vdW": 0.92, "rev-vdW-DF2": 0.68}, "agreement": "The slab's 4 methods with dispersion agree on the sign, and span 0.31 eV, or 36% of r²SCAN+rVV10's value."}, {"quantity": "the same, with the product in its settled form", "eV": {"r²SCAN+rVV10": 0.7, "HSE06-D3(BJ)": 0.84, "optB88-vdW": 0.8, "rev-vdW-DF2": 0.58}, "agreement": "The slab's 4 methods with dispersion agree on the sign, and span 0.26 eV, or 37% of r²SCAN+rVV10's value."}, {"quantity": "desorption energy of the by-product, which includes the surface's relaxation afterwards, with no barrier searched for"}], "notes": ["Where two minima follow each other on the path, the saddle between them wasn't located. They can differ in conformation or in bonding."], "states": [{"state": "the path's start", "is": "a minimum", "energy_eV": 0.13, "lengths_Å": {"H170–O113": 1.79, "O169–Co94": 4.32, "O169–H170": 0.98, "O113–Co90": 2.06, "O113–Co94": 2.18, "O113–Co95": 2.97}}, {"state": "saddle 1", "is": "a saddle", "energy_eV": 0.16, "lengths_Å": {"H170–O113": 1.66, "O169–Co94": 4.02, "O169–H170": 0.99, "O113–Co90": 2.07, "O113–Co94": 2.15, "O113–Co95": 2.94}, "angles_deg": {"O169–H170–O113": 164, "Co90–O113–H170": 130, "Co94–O113–H170": 108, "Co95–O113–H170": 60, "H170–O169–Co94": 19, "O113–Co94–O169": 37}, "imaginary_wavenumber_per_cm": 71, "bonded_neighbours_Å": {"Co90": "O75 1.92, O70 1.93, O74 1.93, O113 2.07", "Co94": "O74 2.01, O79 2.04, O78 2.04, O113 2.15, O111 2.17", "Co95": "O80 1.96, O75 1.97, O79 1.98, O114 2.14", "O113": "Si117 1.65, Co90 2.07, Co94 2.15", "O169": "H171 0.96, H170 0.99", "H170": "O169 0.99"}, "bader_charges_e": {"Co90": 1.26, "Co94": 1.33, "Co95": 1.29, "O113": -1.53, "O169": -1.25, "H170": 0.62}, "moments_muB": {"cell": 0.0, "Co86": 2.61, "Co96": -2.61, "Co87": -2.61, "Co94": -2.6}, "gap_eV": {"r²SCAN+rVV10": 0.99, "HSE06-D3(BJ)": 2.64}, "dipole_e_Å": -0.24}, {"state": "intermediate 1", "is": "a minimum", "energy_eV": -0.29, "lengths_Å": {"H170–O113": 1.45, "O169–Co94": 3.57, "O169–H170": 1.04, "O113–Co90": 2.09, "O113–Co94": 2.2, "O113–Co95": 3.04}, "other_bonds_since_the_reactants": "Co95–O169 formed, and Co95–O114 parted"}, {"state": "intermediate 2", "is": "a minimum", "energy_eV": -0.27, "lengths_Å": {"H170–O113": 1.33, "O169–Co94": 3.5, "O169–H170": 1.09, "O113–Co90": 1.97, "O113–Co94": 3.28, "O113–Co95": 3.46}, "other_bonds_since_the_reactants": "Co95–O169 formed, and Co95–O114 parted"}, {"state": "saddle 2", "is": "a saddle", "energy_eV": -0.12, "lengths_Å": {"H170–O113": 1.28, "O169–Co94": 2.74, "O169–H170": 1.12, "O113–Co90": 1.98, "O113–Co94": 3.52, "O113–Co95": 3.65}, "angles_deg": {"O169–H170–O113": 171, "Co90–O113–H170": 96, "Co94–O113–H170": 53, "Co95–O113–H170": 35, "H170–O169–Co94": 89, "O113–Co94–O169": 43}, "imaginary_wavenumber_per_cm": 115, "bonded_neighbours_Å": {"Co90": "O70 1.92, O74 1.94, O75 1.96, O113 1.98", "Co94": "O79 1.95, O78 1.98, O74 2.00, O111 2.08", "Co95": "O80 1.94, O75 1.97, O79 1.97, O169 2.02", "O113": "Si117 1.64, Co90 1.98", "O169": "H171 0.96, H170 1.12, Co95 2.02", "H170": "O169 1.12"}, "bader_charges_e": {"Co90": 1.29, "Co94": 1.3, "Co95": 1.29, "O113": -1.53, "O169": -1.28, "H170": 0.64}, "moments_muB": {"cell": 0.0, "Co93": 2.62, "Co86": 2.61, "Co88": 2.61, "Co87": -2.6}, "gap_eV": {"r²SCAN+rVV10": 0.97, "HSE06-D3(BJ)": 2.65}, "dipole_e_Å": -0.27, "other_bonds_since_the_reactants": "Co95–O114 parted"}, {"state": "the path's end", "is": "a minimum", "energy_eV": -0.21, "lengths_Å": {"H170–O113": 1.08, "O169–Co94": 2.17, "O169–H170": 1.33, "O113–Co90": 2.04, "O113–Co94": 3.51, "O113–Co95": 3.6}, "bonded_neighbours_Å": {"Co90": "O70 1.91, O74 1.93, O75 1.94, O113 2.04", "Co94": "O79 1.99, O78 2.01, O74 2.02, O111 2.14, O169 2.17", "Co95": "O80 1.95, O79 1.96, O75 1.97, O169 2.08", "O113": "H170 1.08, Si117 1.66, Co90 2.04", "O169": "H171 0.96, Co95 2.08, Co94 2.17", "H170": "O113 1.08"}, "bader_charges_e": {"Co90": 1.28, "Co94": 1.32, "Co95": 1.27, "O113": -1.52, "O169": -1.26, "H170": 0.65}, "moments_muB": {"cell": 0.0, "Co93": 2.62, "Co88": 2.61, "Co86": 2.61, "Co96": -2.6}, "gap_eV": {"r²SCAN+rVV10": 0.99, "HSE06-D3(BJ)": 2.67}, "dipole_e_Å": -0.19, "other_bonds_since_the_reactants": "Co95–O169 formed, and Co95–O114 parted"}, {"state": "the surface after the step", "is": "a minimum", "lengths_Å": {"O169–Co94": 2.2}, "bonded_neighbours_Å": {"Co90": "O74 1.92, O70 1.92, O75 1.93, O169 2.11", "Co94": "O79 1.99, O74 2.03, O78 2.03, O111 2.10, O169 2.20", "Co95": "O80 1.96, O75 1.97, O79 1.98, O169 2.10", "O169": "H171 0.96, Co95 2.10, Co90 2.11, Co94 2.20"}, "bader_charges_e": {"Co90": 1.24, "Co94": 1.33, "Co95": 1.29, "O169": -1.26}, "moments_muB": {"cell": 0.0, "Co93": 2.62, "Co86": 2.61, "Co85": -2.61, "Co96": -2.61}, "gap_eV": {"r²SCAN+rVV10": 0.91, "HSE06-D3(BJ)": 2.57}, "band_edges_from_the_vacuum_eV": {"r²SCAN+rVV10": {"highest_filled": -3.54, "lowest_empty": -2.63}, "HSE06-D3(BJ)": {"highest_filled": -4.45, "lowest_empty": -1.88}}, "dipole_e_Å": -0.17, "other_bonds_since_the_reactants": "Co90–O169 and Co95–O169 formed, and Co95–O114 parted"}, {"state": "the leaving gas", "is": "a molecule of SiC₃H₁₀O", "lengths_Å": {"H170–O113": 0.96}, "bonded_neighbours_Å": {"O113": "H170 0.96, Si117 1.66", "H170": "O113 0.96"}, "bader_charges_e": {"O113": -1.43, "H170": 0.58}, "homo_lumo_gap_eV": {"r²SCAN+rVV10": 6.59, "HSE06-D3(BJ)": 6.97}}, {"state": "the settled product", "bonded_neighbours_Å": {"Co90": "O75 1.91, O70 1.92, O74 1.93, O169 2.07", "Co94": "O79 2.00, O74 2.02, O78 2.04, O169 2.14, O111 2.15", "Co95": "O80 2.01, O75 2.02, O79 2.03, O114 2.13, O169 2.17", "O169": "H171 0.96, Co90 2.07, Co94 2.14, Co95 2.17"}, "bader_charges_e": {"Co90": 1.24, "Co94": 1.33, "Co95": 1.34, "O169": -1.25}, "moments_muB": {"cell": 0.0, "Co96": -2.61, "Co86": 2.61, "Co85": -2.61, "Co95": 2.61}, "gap_eV": {"r²SCAN+rVV10": 0.99, "HSE06-D3(BJ)": 2.58}, "dipole_e_Å": -0.06}, {"state": "the products together on the surface", "bonded_neighbours_Å": {"Co90": "O70 1.91, O74 1.92, O75 1.93, O113 2.07", "Co94": "O169 2.00, O74 2.00, O78 2.02, O79 2.06", "Co95": "O79 1.90, O80 1.95, O75 1.97, O114 2.06", "O113": "H170 1.03, Si117 1.67, Co90 2.07", "O169": "H171 0.96, Co83 1.98, Co94 2.00", "H170": "O113 1.03"}, "bader_charges_e": {"Co90": 1.27, "Co94": 1.35, "Co95": 1.27, "O113": -1.5, "O169": -1.23, "H170": 0.65}, "moments_muB": {"cell": 0.0, "Co86": 2.61, "Co85": -2.61, "Co88": 2.6, "Co87": -2.59}, "gap_eV": {"r²SCAN+rVV10": 1.04, "HSE06-D3(BJ)": 2.67}, "dipole_e_Å": -0.18}], "vibrations_at_its_top": {"method": "r²SCAN+rVV10, harmonic, with imaginary wavenumbers written as negative", "moving_atoms": "C3H12CoO3Si", "zero_point_energy_less_the_reactants_eV": 0.12, "wavenumbers_per_cm": [3806, 3644, 3207, 3124, 3109, 3101, 3091, 3071, 3047, 3013, 2999, 2961, 1592, 1462, 1453, 1444, 1439, 1436, 1431, 1264, 1258, 1241, 963, 895, 860, 850, 825, 801, 758, 748, 696, 683, 678, 668, 622, 481, 421, 406, 357, 332, 326, 300, 299, 277, 269, 256, 241, 237, 212, 203, 190, 177, 149, 137, 126, 122, 105, 95, 63, -65]}, "positions_Å": {"saddle 1": "O70 3.19 3.69 12.40; O74 6.35 3.55 12.03; O75 4.77 6.32 12.05; O78 9.53 3.70 12.38; O79 7.88 6.41 12.46; O80 6.40 9.32 12.33; Co90 4.88 4.55 12.77; Co94 7.78 4.48 13.09; Co95 6.21 7.43 12.81; O111 7.84 2.54 14.05; O113 6.12 4.94 14.38; O114 4.59 8.19 13.98; Si117 5.62 4.28 15.80; C118 7.05 4.22 17.02; H119 6.87 3.51 17.82; H120 7.99 3.95 16.53; H121 7.19 5.21 17.46; C122 4.20 5.25 16.52; H123 4.50 6.23 16.90; H124 3.72 4.70 17.33; H125 3.43 5.42 15.75; C126 4.91 2.58 15.52; H127 3.93 2.69 15.03; H128 4.72 2.10 16.49; H129 5.52 1.90 14.92; O169 6.39 7.18 15.72; H170 6.44 6.38 15.14; H171 7.28 7.50 15.85", "the surface after the step": "O70 3.19 3.71 12.39; O74 6.29 3.68 12.05; O75 4.71 6.44 12.05; O78 9.59 3.65 12.40; O79 8.06 6.39 12.29; O80 6.36 9.15 12.42; Co90 4.81 4.66 12.77; Co94 7.86 4.54 13.01; Co95 6.35 7.23 12.82; O111 7.73 2.72 14.06; O169 6.22 5.54 14.08; H171 6.16 5.51 15.03"}, "notes_on_the_results": {"doubts": ["The path's start lies 0.70 eV above the adsorbed complex. No path up to it was converged, so a higher saddle may lie there.", "At saddle 1 none of the step's own bonds is clearly forming or breaking: each is either well beyond a bond's length or little changed by the unstable mode, in which O169 moves most. So it's either a very loose saddle or that of another motion on the way, such as a group's turning. Values that rest on it are this path's, and a better path may lie lower."]}}, {"sort": "the group's removal with the co-reactant", "equation": "C₃H₉Si* + H₂O → C₃H₁₀OSi + H*", "reacting_bonds": {"where_the_path's_search_began": "with its hydrogen going to an O atom bonded to three Co and one Si, for the second molecule that was tried", "bonds_to_form": ["Si117–O169", "H170–O113"], "bonds_to_break": ["O169–H170", "Si117–O113"]}, "outcome": "One saddle was found on the path. Another proposed path has a saddle 0.22 eV lower in r²SCAN+rVV10, but was passed over, as its product was poorer or its other stages higher or not found. DFT relaxed another start at this site to a minimum with the by-product still adsorbed, and that gives the products on the surface. This path wasn't joined to it.", "doubts": ["Some of these results are doubtful; see the notes after them."], "values": [{"quantity": "barrier, from the bound molecule to the highest saddle"}, {"quantity": "energy of the highest saddle, from the reactants apart", "eV": {"r²SCAN+rVV10": 0.81, "HSE06-D3(BJ)": 0.87, "optB88-vdW": 0.77, "rev-vdW-DF2": 0.75}, "agreement": "The slab's 4 methods with dispersion agree on the sign, and span 0.12 eV, or 15% of r²SCAN+rVV10's value."}, {"quantity": "reaction energy with all the products on the surface, from the reactants apart", "eV": {"r²SCAN+rVV10": -0.43, "HSE06-D3(BJ)": -0.33, "optB88-vdW": -0.35, "rev-vdW-DF2": -0.36}, "agreement": "The slab's 4 methods with dispersion agree on the sign, and span 0.10 eV, or 23% of r²SCAN+rVV10's value."}, {"quantity": "reaction energy with the by-product in the gas, from the reactants apart", "eV": {"r²SCAN+rVV10": 0.7, "HSE06-D3(BJ)": 0.84, "optB88-vdW": 0.79, "rev-vdW-DF2": 0.57}, "agreement": "The slab's 4 methods with dispersion agree on the sign, and span 0.27 eV, or 39% of r²SCAN+rVV10's value."}, {"quantity": "desorption energy of the by-product, which includes the surface's relaxation afterwards, with no barrier searched for"}], "notes": ["Where two minima follow each other on the path, the saddle between them wasn't located. They can differ in conformation or in bonding."], "states": [{"state": "the saddle", "is": "a saddle", "energy_eV": 0.81, "lengths_Å": {"Si117–O169": 2.29, "H170–O113": 1.0, "O169–H170": 1.65, "Si117–O113": 1.73}, "angles_deg": {"H170–O169–Si117": 61, "O113–Si117–O169": 72, "O169–H170–O113": 130, "Si117–O113–H170": 96}, "imaginary_wavenumber_per_cm": 168, "bonded_neighbours_Å": {"O113": "H170 1.00, Si117 1.73, Co90 2.03", "Si117": "O113 1.73, C122 1.88, C118 1.88, C126 1.90", "O169": "H171 0.96", "H170": "O113 1.00"}, "bader_charges_e": {"O113": -1.46, "Si117": 3.03, "O169": -1.27, "H170": 0.62}, "moments_muB": {"cell": 0.0, "Co86": 2.62, "Co93": 2.62, "Co87": -2.62, "Co96": -2.61}, "gap_eV": {"r²SCAN+rVV10": 0.92, "HSE06-D3(BJ)": 2.63}, "dipole_e_Å": -0.46, "other_bonds_since_the_reactants": "Co94–O113 parted"}, {"state": "the surface after the step", "is": "a minimum", "lengths_Å": {"H170–O113": 0.96}, "bonded_neighbours_Å": {"O113": "H170 0.96, Co90 2.07, Co94 2.14, Co95 2.17", "H170": "O113 0.96"}, "bader_charges_e": {"O113": -1.25, "H170": 0.56}, "moments_muB": {"cell": 0.0, "Co85": -2.61, "Co87": -2.61, "Co88": 2.61, "Co86": 2.61}, "gap_eV": {"r²SCAN+rVV10": 0.99, "HSE06-D3(BJ)": 2.58}, "band_edges_from_the_vacuum_eV": {"r²SCAN+rVV10": {"highest_filled": -3.42, "lowest_empty": -2.43}, "HSE06-D3(BJ)": {"highest_filled": -4.28, "lowest_empty": -1.7}}, "dipole_e_Å": -0.05}, {"state": "the products together on the surface", "bonded_neighbours_Å": {"O113": "H170 0.96, Co90 2.04, Co86 2.15, Co91 2.19", "Si117": "O169 1.66, C122 1.85, C118 1.86, C126 1.87", "O169": "H171 1.07, Si117 1.66, Co94 2.08", "H170": "O113 0.96"}, "bader_charges_e": {"O113": -1.25, "Si117": 3.05, "O169": -1.51, "H170": 0.56}, "moments_muB": {"cell": 0.0, "Co86": 2.65, "Co88": 2.6, "Co87": -2.6, "Co85": -2.59}, "gap_eV": {"r²SCAN+rVV10": 0.98, "HSE06-D3(BJ)": 2.59}, "dipole_e_Å": -0.06}], "notes_on_the_results": {"doubts": ["Si117–O113 parted between intermediate 1 and the path's end, where no saddle was located, so the saddles given are those of other parts of the step.", "The path's start lies 0.63 eV above the adsorbed complex. No path up to it was converged, so a higher saddle may lie there."]}}], "notes_on_the_results": {"doubts": ["The face has rearranged under the bound molecule, in that 2 of its Co–O bonds parted. The binding includes that, and no barrier to it was searched for."]}, "run_times": ["r²SCAN+rVV10 relaxation in our DFT code, with the learned potential PET-MAD, given Zn for Co, choosing the steps, 12 runs (156 to 171 atoms): 652 to 4,114 s each on 16 vCPUs (AMD EPYC, Intel Xeon).", "r²SCAN+rVV10 single point in our DFT code, with a search for lower electronic states, 22 runs (156 to 171 atoms): 464 to 2,410 s each on 16 vCPUs (AMD EPYC, Intel Xeon).", "r²SCAN+rVV10 relaxation of a molecule in our DFT code, with the learned potential PET-MAD choosing the steps, 3 runs (3 to 15 atoms): 14 to 66 s each on 8 vCPUs (AMD EPYC, Intel Xeon).", "r²SCAN+rVV10 single point of a molecule in our DFT code, with a search for lower electronic states, 3 runs (3 to 15 atoms): 15 to 100 s each on 8 vCPUs (AMD EPYC, Intel Xeon).", "search for the step's paths with the learned potential PET-MAD and D3(BJ), 2 runs (171 atoms): 5,498 to 10,087 s each on 32 vCPUs (AMD EPYC, Intel Xeon).", "r²SCAN+rVV10 search for saddles and their ends in our DFT code, with the learned potential PET-MAD, given Zn for Co, choosing the steps, 2 runs (171 atoms): 17,741 to 23,252 s each on 16 vCPUs (AMD EPYC, Intel Xeon).", "anneals by molecular dynamics, and relaxations with a learned potential, and not DFT, 2 runs (156 atoms): 19 to 54 s each on one shared H100.", "rev-vdW-DF2 single point in our DFT code, with a search for lower electronic states, 4 runs (156 to 171 atoms): 231 to 370 s each on 16 vCPUs (AMD EPYC, Intel Xeon).", "optB88-vdW single point in our DFT code, with a search for lower electronic states, 4 runs (156 to 171 atoms): 238 to 424 s each on 16 vCPUs (AMD EPYC).", "HSE06-D3(BJ) single point in our DFT code, with a search for lower electronic states, 4 runs (156 to 171 atoms): 1,711 to 5,298 s each on 16 vCPUs (AMD EPYC, Intel Xeon).", "rev-vdW-DF2 single point of a molecule in our DFT code, with a search for lower electronic states, 3 runs (3 to 15 atoms): 9 to 41 s each on 8 vCPUs (AMD EPYC).", "optB88-vdW single point of a molecule in our DFT code, with a search for lower electronic states, 3 runs (3 to 15 atoms): 16 to 41 s each on 8 vCPUs (AMD EPYC).", "HSE06-D3(BJ) single point of a molecule in our DFT code, with a search for lower electronic states, 3 runs (3 to 15 atoms): 10 to 54 s each on 8 vCPUs (AMD EPYC).", "rev-vdW-DF2 single points on 5 structures in our DFT code, with a search for lower electronic states (171 atoms): 3,767 s on 16 vCPUs (Intel Xeon).", "optB88-vdW single points on 5 structures in our DFT code, with a search for lower electronic states (171 atoms): 4,085 s on 16 vCPUs (Intel Xeon).", "HSE06-D3(BJ) single points on 5 structures in our DFT code, with a search for lower electronic states (171 atoms): 25,126 s on 16 vCPUs (Intel Xeon).", "rev-vdW-DF2 single points on 4 structures in our DFT code, with a search for lower electronic states (171 atoms): 1,011 s on 16 vCPUs (AMD EPYC).", "optB88-vdW single points on 4 structures in our DFT code, with a search for lower electronic states (171 atoms): 805 s on 16 vCPUs (AMD EPYC).", "HSE06-D3(BJ) single points on 4 structures in our DFT code, with a search for lower electronic states (171 atoms): 7,378 s on 16 vCPUs (AMD EPYC).", "r²SCAN+rVV10 force constants by finite differences in our DFT code, 18 runs (156 to 171 atoms): 1,913 to 11,547 s each on 16 vCPUs (AMD EPYC, Intel Xeon).", "r²SCAN+rVV10 force constants by finite differences in our DFT code, 2 runs (3 to 15 atoms): 57 to 693 s each on 8 vCPUs (AMD EPYC, Intel Xeon)."]}